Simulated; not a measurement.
{"formula": "TiSnO4", "space_group": "I4_1md", "property": "point defect", "of": {"defect": "O vacancy", "site": ["O", "8b", 0, 0.1965, 0.2363]}, "method": {"name": "HSE06 supercell at one k-point, with the atoms held where r²SCAN left them after a search in PBEsol, and corrected for its size", "program": "VASP 6.6.1, with our DFT code for the band gap and the permittivities, and pydefect 0.10.1 for the correction", "known_error": "Seven anion vacancies' levels were 0.5 eV from measured ones on average."}, "notes": ["VASP then ran HSE06 on four of the defect's structures and on the perfect cell, with the atoms held. Those are the states that were stable in r²SCAN or might become so, and the hybrid hasn't tested any other charge. The valence-band top is the perfect cell's highest level, moved by r²SCAN's step from its k-point to the true top, and the gap of 3.4 eV is HSE06's by our DFT code. These values leave out spin–orbit coupling, which hardly changes the ground state's gap.", "In such a compound of Ti, HSE06's gap may be too wide as well as too narrow, and the levels' depths err with it.", "The remaining notes are on the crystal's structure and ground state.", "The gap in r²SCAN is typically 20 to 30% too narrow, by our tests."], "caution": "Some of these results are doubtful; see the notes after them.", "structure": {"cell": {"a": 6.618, "c": 6.177}, "sites": [["Ti", "4a", 0, 0, 0], ["Sn", "4a", 0, 0, 0.4978], ["O", "8b", 0, 0.1932, 0.7589], ["O", "8b", 0, 0.1965, 0.2363]], "relaxed_in": "r²SCAN", "starting_structure": "a calculated one from the Alexandria database"}, "values": {"host_band_gap_eV": 3.44, "stable_charges": [2, 0], "further_charges_may_be_stable": true, "transition_levels": [{"charges": "+2/0", "above_valence_band_eV": 2.74, "below_conduction_band_eV": 0.7}]}, "ground_state": {"method": "r²SCAN", "program": "our DFT code", "energy_above_hull_meV_per_atom": 49, "magnetic_order": "none"}, "notes_on_the_results": {"notes": ["Charges from +2 to 0 were calculated, in a supercell of 96 atoms whose images lie 11.2 Å apart. There, at one mean-value k-point, away from Γ, VASP relaxed seven defect structures with PBEsol, and then, with r²SCAN, the best at each charge that the defect held. A relaxation stops, often at its first step in the second functional, once it is predicted to gain under 4 meV more in the first or 8 meV in the second, and that gain is counted. One that runs out of steps may have up to 50 meV left. The size correction (after Kumagai and Oba) uses a static permittivity of 26 to 137 by axis. Of two sites it is on the one that is lowest at a charge of +2, by 0.32 eV in PBEsol. Its other charges were started only there, and on another site its levels may differ.", "As the Fermi level rises through the gap, the defect's charge goes from +2 to 0. (+2/0) lies 2.74 eV above the valence-band top and 0.70 eV below the conduction-band bottom. It takes more than one electron at once (negative U), and there the charge +1 lies 0.29 eV higher. No negative state was found to be stable in the gap.", "Counting from the valence-band top, the study from r²SCAN's energies, in the same gap, has (+2/0) at 2.63 eV.", "At a charge of +2, its 2 nearest Ti (at first 1.95 to 2.01 Å away) move about 0.3 Å outwards, and its nearest Sn (at first 2.07 Å away) moves about 0.2 Å outwards. At a charge of 0, its 2 nearest Ti (at first 1.95 to 2.01 Å away) move about 0.2 Å outwards, and its nearest Sn (at first 2.07 Å away) moves about 0.4 Å inwards.", "No run was made at a negative charge, since the search stops where PBEsol shows no level of the defect's own for more electrons, so such a state isn't ruled out.", "The remaining notes are on the crystal's structure and ground state.", "Another structure of this formula, one from the Materials Project in space group Cmmm, lies 24 meV per atom below the crystal."]}, "run_times": {"this_property": ["Our DFT code, r²SCAN single point (12 atoms, 4×4×4 k-mesh): 8 s on 4 vCPUs (AMD EPYC).", "Our DFT code, HSE06 single point (12 atoms, 4×4×4 k-mesh): 14 s on 16 vCPUs (AMD EPYC).", "Our DFT code, r²SCAN single point with band energies (12 atoms, 5×5×5 k-mesh, bands at 4 k-points): 9 s on 4 vCPUs (AMD EPYC).", "Our DFT code, r²SCAN DFPT Γ-point phonons, permittivity and Born charges with their ground state (12 atoms, 5×5×5 k-mesh, further k-points of its own for the field's response): 26 s on 16 vCPUs (AMD EPYC).", "Our DFT code, r²SCAN DFPT Γ-point phonons with their ground state (12 atoms, 8×8×8 k-mesh): 53 s on 16 vCPUs (AMD EPYC).", "pydefect, finite-size charge corrections, 16 runs: 2 to 7 s each on 4 vCPUs, summing to 47 s.", "Its runs, timed or not, include those on the perfect crystal, and the semilocal search for the defect's structures."]}}